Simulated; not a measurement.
{"formula": "Nb2BN", "space_group": "Cmcm", "property": "Seebeck coefficient against doping and temperature", "of": {"carriers": "electrons"}, "method": {"name": "Boltzmann equation at a constant relaxation time, on HSE06's bands with spin–orbit coupling, as our own script fitted them to its levels and r²SCAN's", "program": "The DFT code and BoltzTraP2 26.3.1", "known_error": "In our tests on five undoped semimetals at 300 K, it had the wrong sign in two, and missed the measured coefficients by 8 to 79 μV/K, while it gave another, Fe₂VAl, a false gap of about 1 eV. In later tests with the DFT code on ScAs and WSi₂, whose bands overlap by over 1 eV, it had the right signs, and missed their small coefficients by up to 7 μV/K. Our only test on a doped crystal whose bands overlap by over 0.1 eV in r²SCAN was Cu₃SbSe₄, which is really a semiconductor, and there it missed measured coefficients by up to 370 μV/K."}, "notes": ["Each mass is that of one parabolic band with as many electrons and the same conductivity or Seebeck coefficient. Those are of the electrons alone, and count the undoped crystal's own among them.", "The values without an axis are for grains of all orientations side by side.", "While one sign of carrier conducts, the coefficient depends on how the relaxation time changes with energy, and not on its length. The second set of values has scattering in proportion to the density of states, which in doped crystals missed measurements by more, nearly always falling short, and sometimes had the wrong sign. Among undoped semimetals it had the measured sign in CoSi, NbP, NbAs, TaAs and ScAs, but on r²SCAN's bands not in Fe₂VAl.", "Doping only moves the Fermi level in the static crystal's bands, which is crude at 10²¹ per cm³. Phonon drag and polarons are left out, and whether the crystal can be so doped or so heated isn't calculated."], "caution": "Some of these results are doubtful; see the notes after them.", "structure": {"cell": {"a": 3.166, "b": 17.91, "c": 3.115}, "sites": [["Nb", "4c", 0, 0.073, 0.25], ["Nb", "4c", 0, 0.3187, 0.25], ["B", "4c", 0, 0.4728, 0.25], ["N", "4c", 0, 0.1944, 0.25]], "relaxed_in": "r²SCAN", "starting_structure": "a calculated one from the Open Quantum Materials Database"}, "values": {"seebeck_coefficient_microvolt_per_K": null}, "ground_state": {"method": "r²SCAN", "program": "dft", "energy_above_hull_meV_per_atom": 33, "magnetic_order": "none"}, "notes_on_the_results": {"notes": ["The interpolation puts a band edge 106 meV beyond every calculated level, which is more than our check allows. So the figures are only a guide, and aren't counted as this crystal's values.", "The bands are r²SCAN's, corrected by a fit to HSE06's own levels at 85 k-points. Near the edges the fit misses a point that is left out of it by about 11 meV, on average.", "The bands have an overlap of 2.02 eV, against an overlap of 1.63 eV in r²SCAN with spin–orbit coupling. A narrow gap or an overlap can change much with the method, and these results with it.", "Within 0.3 eV of their bottom, the conduction bands have minima at a point near k = (0.13, 0, 0.02) (2 valleys) and at a point near k = (0.08, 0.73, 0.15) (8 valleys, 0.27 eV higher). Here k is in the reciprocal axes of the conventional cell. Valleys with a barrier of under 15 meV between them count as one.", "BoltzTraP2 interpolated the bands from 609 k-points that symmetry leaves distinct, and misses further points in and around the overlap by about 11 meV.", "If the real crystal has a gap, even HSE06 may leave it too narrow or closed, since the structure was relaxed without one, which can move the bonds that set it.", "The undoped crystal's own electrons and holes change the coefficient by 10 μV/K or more up to 10²¹ per cm³ at 300 K, up to 10²¹ at 600 K and up to 10²¹ at 900 K, and the second set's often at heavier doping and lower temperature too. Those values hang on the overlap, and on giving electrons and holes the same relaxation time.", "The undoped values hang on the overlap, and the coefficient above all on the assumption that electrons and holes have the same relaxation time.", "The highest power factor is sought among the dopings of 10¹⁷ to 10²¹ per cm³ that give the coefficient the carriers' own sign, and leave the Fermi level within 0.5 eV of the overlap. At 300, 600 and 900 K it is still rising at one of those limits. At 300, 600 and 900 K its coefficient is under 100 μV/K in size, so the carriers' own conduction of heat would leave a poor thermoelectric."]}, "run_times": {"this_property": ["r²SCAN+SOC single point with band energies, 7 runs (8 atoms, 640 k-points): from 14 s (bands at 38 k-points) to 20 s (bands at 141 k-points) on 16 vCPUs (AMD EPYC), summing to 2.1 min.", "Gaussian-process model of a hybrid's correction to the bands, 4 runs: 1 s each on 4 vCPUs (AMD EPYC), summing to 4 s.", "HSE06+SOC single point with band energies, 3 runs (8 atoms, 60 k-points, light settings): from 6.2 min (bands at 20 k-points) to 6.3 min (bands at 27 k-points) on 16 vCPUs (AMD EPYC), summing to 19 min.", "BoltzTraP2, band interpolation and Boltzmann transport (8 atoms, 11 bands, 609 irreducible k-points): 10 s on 4 vCPUs (AMD EPYC).", "BoltzTraP2, band interpolation and search for valleys (8 atoms, 11 bands, 609 irreducible k-points): 7 s on 4 vCPUs (AMD EPYC).", "Together these used 5.6 vCPU-hours."]}}